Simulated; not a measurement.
{"formula": "Cs2K2IrO4", "space_group": "C2/m", "property": "Mössbauer parameters", "of": {"nucleus": "193Ir"}, "method": {"name": "r²SCAN", "program": "dft", "known_error": "These runs use the DFT code's usual PAW data, as the ground state did."}, "notes": ["The hyperfine field rests on the calculated magnetic order, leaves out its orbital and dipolar parts, which can be as large, and isn't given as a value. It has hardly been tested at this nucleus, and may be several times off.", "Spin–orbit coupling is left out, which can move the gradients at and beside Ir. In our tests it moved some heavy elements' by next to nothing, and Bi's in Bi₂Se₃ by over half.", "The gradients are those of the magnetic state, whose order, uneven filling of the orbitals or slight distortion can give a site a gradient or an asymmetry that the structure's symmetry forbids.", "The gradient at Ir depends on how its open d shell is filled, which spin–orbit coupling, left out here, can change. In our tests on four salts of Fe with nearly degenerate d orbitals, the splittings were mostly 1.6 to 3 times too large.", "The remaining notes are on the crystal's structure and ground state.", "With spin–orbit coupling a gap in r²SCAN is usually too narrow, so it needn't be nearer the real one than the gap without.", "The magnetic orders were compared without spin–orbit coupling, which is strong on Ir, and can change which is lowest.", "r²SCAN can choose the wrong magnetic order, or give one to a crystal that really has none."], "caution": "The crystal's structure or ground state is in some doubt; see the notes after the results.", "structure": {"cell": {"a": 10.322, "b": 6.541, "c": 6.186, "beta": 110.52}, "sites": [["Cs", "4i", 0.3869, 0, 0.1772], ["K", "4i", 0.2011, 0, 0.5862], ["Ir", "2a", 0, 0, 0], ["O", "8j", 0.1136, 0.2064, 0.1968]], "relaxed_in": "r²SCAN", "starting_structure": "a calculated one, made by putting other elements into a structure from the Materials Project or the Crystallography Open Database and relaxing it with the learned potential PET-OMat"}, "values": {"sites": {"Ir": {"isomer_shift_mm_per_s": 1.71, "quadrupole_splitting_mm_per_s": 8.29, "Vzz_1e21_V_per_m2": 53.7, "asymmetry": 0.01, "Vzz_axis": "at 90° to its shortest bond (to O)", "contact_hyperfine_field_T": null}}}, "ground_state": {"method": "r²SCAN", "program": "dft", "energy_above_hull_meV_per_atom": 5, "magnetic_order": "antiferromagnetic"}, "notes_on_the_results": {"notes": ["The parameters are for atoms at rest. Velocities are for the γ ray of 73 keV. The splitting has the sign of eQVzz, for the ground level's tabulated quadrupole moment Q of +751 mb (Stone, IAEA, INDC(NDS)-0833, 2021).", "At Ir the calculation gives a contact hyperfine field of size 78.7 T.", "By Löwdin's projections in the DFT code, Ir's d orbitals hold 6.97 electrons, and dxy + dx²−y² − (dxz + dyz)/2 − dz² is −0.73, with z along the axis of Vzz. These counts move charge from anions to cations, so they compare only between sites with like neighbours, and to about 0.03 electron. A positive imbalance makes Vzz more positive, but uneven p orbitals, which aren't counted, often outweigh it.", "The isomer shift is against Ir metal, from the density at the nucleus by a straight line that is fitted to the measured shifts of 7 sites. So few sites make the known error itself unsure, and five of them are complex ions, which we calculated in salts of our own choice.", "The remaining notes are on the crystal's structure and ground state.", "Without a U, the gap in r²SCAN of a compound with moments on an open d shell can be several times too narrow."]}, "run_times": {"this_property": ["r²SCAN single point with electric field gradients (18 atoms, 98 k-points, spin-polarised): 70 s on 4 vCPUs (Intel Xeon).", "r²SCAN single point (18 atoms, 98 k-points, spin-polarised): 19 s on 16 vCPUs (AMD EPYC).", "Together these used 9.7 vCPU-minutes."]}}